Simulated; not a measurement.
{"formula": "Sc5Pb3", "space_group": "P6_3/mcm", "property": "relaxed structure and ground state", "method": {"name": "PBEsol", "program": "VASP 6.6.1", "in_general": "The crystal is relaxed with density functional theory in VASP, a plane-wave PAW code, using PBEsol, a GGA functional, with spin. DFT starts from a learned potential's guess (PET-MAD or PET-OMat) where that lies near the starting structure, and from the starting structure too where the guess goes far. A few collinear magnetic orders are tried wherever a moment survives, and the relaxation keeps the starting symmetry unless such an order lowers it. All this is at 0 K, for perfectly ordered crystals, without zero-point energy, spin–orbit coupling, a Hubbard U or long-range dispersion forces. VASP gives the energies, forces and stresses, and our own optimiser moves the atoms and the cell, with the stress corrected for the finite cutoff."}, "values": {"volume_Å3_per_atom": 23.56, "density_g_per_cm3": 7.46, "formation_energy_eV_per_atom": -0.537, "band_gap_eV": 0.0, "magnetic_order": "none"}, "structure": {"cell": {"a": 8.446, "c": 6.103}, "sites": [["Sc", "4d", "1/3", "2/3", 0], ["Sc", "6g", 0.2351, 0, 0.25], ["Pb", "6g", 0.6061, 0, 0.25]], "relaxed_in": "PBEsol", "starting_structure": "a measured one from the Crystallography Open Database", "before_relaxation": {"space_group": "P6_3/mcm", "cell": {"a": 8.467, "c": 6.158}, "sites": [["Sc", "4d", "1/3", "2/3", 0], ["Sc", "6g", 0.24, 0, 0.25], ["Pb", "6g", 0.606, 0, 0.25]]}}, "measured": ["Measured at an unlisted temperature: a = 8.467 Å and c = 6.158 Å (Jeitschko and Parthé, Acta Crystallographica 19, 275, 1965; COD 2310215). The relaxed volume is 1.4% smaller. In the measured cell, the relaxed fractional coordinates put every atom within 0.05 Å of its measured place."], "notes_on_the_results": {"notes": ["Relaxed Sc₅Pb₃: space group P6_3/mcm, 16 atoms in the primitive cell, 23.56 Å³ per atom, 7.46 g/cm³", "Neighbours: Sc1 has 6 Pb at 3.01 Å and 8 Sc (2 at 3.05 and 6 at 3.64 Å). Sc2 has 5 Pb (2 at 2.90, 1 at 3.13 and 2 at 3.33 Å) and 10 Sc (2 at 3.44 and 8 at 3.64 Å). Pb has 9 Sc at 2.90 to 3.33 Å and 2 Pb at 3.54 Å.", "Formation energy: −0.537 eV per atom, from hcp Sc (space group P6_3/mmc) and fcc Pb (space group Fm-3m).", "Magnetism: no moments. No lower state came from starting with parallel or opposed spins.", "Band gap (PBEsol): none, so it is a metal. The density of states at the Fermi level, averaged over about 0.1 eV, is 0.68 per eV per atom."]}, "run_times": {"this_calculation": ["The learned potential PET-MAD, first guess at the structure, which DFT may not use (16 atoms): 13 s on 4 vCPUs (AMD EPYC).", "VASP, PBEsol single point, 10 runs (16 atoms): from 87 s (96 k-points, light settings) to 4.2 min (96 k-points, spin-polarised, light settings) on 32 vCPUs, summing to 27 min.", "The learned potential PET-OMat, finite-difference Hessian to precondition DFT's relaxation (16 atoms): 10 s on 4 vCPUs (AMD EPYC).", "VASP, PBEsol relaxation (16 atoms, 80 k-points, 4 steps): 4.9 min on 32 vCPUs (AMD EPYC).", "VASP, PBEsol single point with band energies (16 atoms, 175 k-points, bands at 64 k-points): 8.1 min on 32 vCPUs (AMD EPYC).", "Together these used 21 vCPU-hours."]}}